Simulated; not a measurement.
{"formula": "PtC8H12S4", "space_group": "P-1", "property": "electric field gradients and quadrupole couplings", "method": {"name": "r²SCAN+rVV10", "program": "dft", "known_error": "In our tests on 74 crystals, 83 quadrupole couplings of various elements lay typically 10% from the measured ones, and within 25% four times in five, though small ones can be far off."}, "notes": ["The gradients are for atoms at rest. Vzz is the tensor's principal value of largest size. A coupling is the size of eQVzz/h, for the isotope's tabulated quadrupole moment Q (Stone, IAEA, INDC(NDS)-0833, 2021). A site's number counts its element's sites in the structure's order.", "Spin–orbit coupling is left out, which can move the gradients at and beside Pt. In our tests it moved some heavy elements' by next to nothing, and Bi's in Bi₂Se₃ by over half.", "Our tests had no ²H. Where water or a CH₃, NH₃ or NH₄ group turns, a measured coupling is an average, and can be far smaller."], "caution": "Some of these results are doubtful; see the notes after them.", "values": {"sites": {"Pt": {"Vzz_1e21_V_per_m2": null}, "C1": {"Vzz_1e21_V_per_m2": -2.08, "asymmetry": 0.82}, "C2": {"Vzz_1e21_V_per_m2": 1.1, "asymmetry": 0.27}, "C3": {"Vzz_1e21_V_per_m2": -2.1, "asymmetry": 0.83}, "C4": {"Vzz_1e21_V_per_m2": 1.12, "asymmetry": 0.36}, "H1": {"Vzz_1e21_V_per_m2": 2.81, "asymmetry": 0.05, "isotope": "2H", "quadrupole_coupling_size_MHz": 0.194, "highest_NQR_line_MHz": 0.148}, "H2": {"Vzz_1e21_V_per_m2": 2.69, "asymmetry": 0.03, "isotope": "2H", "quadrupole_coupling_size_MHz": 0.186, "highest_NQR_line_MHz": 0.141}, "H3": {"Vzz_1e21_V_per_m2": 2.72, "asymmetry": 0.03, "isotope": "2H", "quadrupole_coupling_size_MHz": 0.188, "highest_NQR_line_MHz": 0.143}, "H4": {"Vzz_1e21_V_per_m2": 2.78, "asymmetry": 0.05, "isotope": "2H", "quadrupole_coupling_size_MHz": 0.192, "highest_NQR_line_MHz": 0.147}, "H5": {"Vzz_1e21_V_per_m2": 2.69, "asymmetry": 0.03, "isotope": "2H", "quadrupole_coupling_size_MHz": 0.186, "highest_NQR_line_MHz": 0.141}, "H6": {"Vzz_1e21_V_per_m2": 2.73, "asymmetry": 0.03, "isotope": "2H", "quadrupole_coupling_size_MHz": 0.189, "highest_NQR_line_MHz": 0.143}, "S1": {"Vzz_1e21_V_per_m2": 11.5, "asymmetry": 0.61, "Vzz_axis": "at 18° to its shortest bond (to C)", "isotope": "33S", "quadrupole_coupling_size_MHz": 19.4, "highest_NQR_line_MHz": 10.3}, "S2": {"Vzz_1e21_V_per_m2": 11.8, "asymmetry": 0.52, "Vzz_axis": "at 19° to its shortest bond (to C)", "isotope": "33S", "quadrupole_coupling_size_MHz": 19.8, "highest_NQR_line_MHz": 10.3}}}, "structure": {"cell": {"a": 6.905, "b": 7.147, "c": 7.448, "alpha": 61.9, "beta": 62.47, "gamma": 88.5}, "sites": [["Pt", "1a", 0, 0, 0], ["C", "2i", 0.159, 0.7505, 0.7191], ["C", "2i", 0.1665, 0.6479, 0.5823], ["C", "2i", 0.3227, 0.7501, 0.7778], ["C", "2i", 0.4861, 0.3525, 0.2942], ["H", "2i", 0.0221, 0.6574, 0.5576], ["H", "2i", 0.1684, 0.4754, 0.674], ["H", "2i", 0.3197, 0.7305, 0.4072], ["H", "2i", 0.376, 0.3409, 0.2304], ["H", "2i", 0.3855, 0.2716, 0.4875], ["H", "2i", 0.4506, 0.4747, 0.7758], ["S", "2i", 0.0566, 0.1303, 0.1992], ["S", "2i", 0.3107, 0.8665, 0.9354]], "relaxed_in": "r²SCAN+rVV10", "starting_structure": "a measured one from the Crystallography Open Database"}, "ground_state": {"method": "r²SCAN+rVV10", "program": "dft", "energy_above_hull_meV_per_atom": 89, "magnetic_order": "none"}, "notes_on_the_results": {"notes": ["In 10²¹ V/m², Vzz comes out as +24.7 (asymmetry 0.52) at Pt. That isn't given as a value, since it's what is left of large parts that cancel, on which our codes have disagreed.", "By Löwdin's projections, S1's p orbital along the axis of Vzz holds 1.11 electrons, and the two across it 1.56 each on average; S2's p orbital along the axis of Vzz holds 1.11 electrons, and the two across it 1.56 each on average. These counts move charge from anions to cations, so they compare only between sites with like neighbours, and to about 0.03 electron. In our tests such counts followed large changes of a gradient, but not always those of about 10%.", "Where the asymmetry is near 1, Vzz's sign and axis say little.", "The remaining notes are on the crystal's structure and ground state.", "In r²SCAN+rVV10, a gap as narrow as this crystal's is often half the real one, or less."]}, "run_times": {"this_property": ["r²SCAN+rVV10 single point with electric field gradients (25 atoms, 150 k-points): 13 s on 16 vCPUs (AMD EPYC).", "r²SCAN+rVV10 single point (25 atoms, 150 k-points): 17 s on 16 vCPUs (AMD EPYC).", "Together these used 8.0 vCPU-minutes."]}}